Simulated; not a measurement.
{"formula": "CrSb2", "space_group": "Pnnm", "property": "sound speeds, the Debye temperature, and rough estimates of the thermal conductivity", "method": {"name": "Christoffel's equation for sound, starting from the crystal as relaxed in BLYP", "program": "dft", "run_in": "BLYP", "by_quantity": ["Debye temperature, longitudinal speed of sound, transverse speed of sound: BLYP, from the elastic constants"], "in_general": "The elastic constants, from strained cells in the ground state's own method, give the speeds and the Debye temperature. Cahill's model gives the conductivity of a glass, and Slack's formula a rough one for the crystal, with no scattering calculated and the anharmonicity guessed from Poisson's ratio. In our test on 51 measured crystals, with r²SCAN's elastic constants, Slack's was typically off by a factor of 2.6, either way. The ground state's own program gives the stresses. Our own scripts fit the elastic constants to them, and apply the published formulas."}, "values": {"longitudinal_sound_speed_of_a_polycrystal_in_km/s": 4.06, "shear_sound_speed_of_a_polycrystal_in_km/s": 2.46, "Debye_mean_of_the_sound_speeds_in_km/s": 2.69, "highest_sound_speed_in_any_direction_in_km/s": 4.5, "lowest_sound_speed_in_any_direction_in_km/s": 2.03, "acoustic_impedance_of_a_polycrystal_in_MRayl": 26.7, "Debye_temperature_from_the_elastic_constants_in_K": 274, "least_lattice_thermal_conductivity_at_300_K_by_Cahill's_model_in_W/(m_K)": 0.56, "lattice_thermal_conductivity_at_300_K_by_Slack's_formula_in_W/(m_K)": null}, "structure": {"cell": {"a": 6.121, "b": 7.064, "c": 3.462}, "sites": [["Cr", "2a", 0, 0, 0], ["Sb", "4g", 0.183, 0.3653, 0]], "relaxed_in": "BLYP", "starting_structure": "a measured one from the Crystallography Open Database"}, "notes_on_the_results": {"notes": ["Sound, from the elastic constants by the DFT code's BLYP: in a polycrystal 4.06 km/s lengthwise and 2.46 in shear, from a bulk modulus of 55.5 GPa, a shear modulus of 39.6 GPa and a density of 6.56 g/cm³. Its acoustic impedance is 26.7 MRayl.", "The three waves' speeds in km/s are 4.19, 2.91 and 2.69 along a; 4.33, 2.91 and 2.03 along b; 3.58, 2.69 and 2.03 along c. Over all directions they range from 2.03 to 4.50.", "Debye temperature: 274 K, from a mean speed of 2.69 km/s, which is over the single crystal's directions and weights the slowest waves most.", "Cahill's model gives 0.56 W/(m K) at 300 K for the conductivity that its lattice would have as a glass, which is roughly the least that it could have.", "In BLYP it is a metal, whose electrons carry and scatter heat, so Slack's estimate is left out."]}, "run_times": {"this_calculation": ["BLYP relaxation in a fixed cell for the elastic constants, 9 runs (12 atoms, 504 k-points, spin-polarised): from 43 s (3 steps) to 5.6 min (5 steps) on 16 vCPUs, summing to 21 min."]}}